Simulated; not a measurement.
{"formula": "La2RhIrAs2O2", "space_group": "P-4m2", "property": "optical response and colour of a metal", "method": {"name": "r²SCAN", "program": "dft", "known_error": "In our tests on 21 metals, its reflectance near 633 nm missed the measured one by 4 percentage points in the median, but by 19 to 28 in copper, TiN and AuAl₂, and in an earlier test by 38 in VN."}, "notes": ["The spectrum is that of independent particles, without local fields or spin–orbit coupling. The free electrons' damping isn't calculated, but taken as 0.1 eV. The transitions between bands are smeared by 0.1 eV, and their lifetimes, which would smooth peaks and dips, are left out.", "A reflectance is a flat surface's at normal incidence, and the colour is that of its mirror reflection in daylight. They and ε are means over polarisations. The film is free-standing and has that mean ε, and the sunlight is AM1.5G. The sphere is far smaller than the wavelength, and a value for a range is a mean over photon energy. The dip is the lowest clear local minimum from 390 to 750 nm, and its place is only rough.", "r²SCAN misplaces the f levels of La, so the transitions from or to them are unreliable.", "The lowest plasmon is taken as the first energy at which ε₁ rises through zero with an ε₂ under 2, or under 5 if that zero is sharp. The strongest peak of energy loss can lie far higher. Over 8 eV ε₁ often grazes zero, so the plasmon can be many eV wide, and another zero could have counted. Its energy hasn't been tested against measurement."], "structure": {"cell": {"a": 4.091, "c": 8.684}, "sites": [["La", "2g", 0, 0.5, 0.36], ["Rh", "1a", 0, 0, 0], ["Ir", "1b", 0.5, 0.5, 0], ["As", "2g", 0, 0.5, 0.8435], ["O", "1c", 0.5, 0.5, 0.5], ["O", "1d", 0, 0, 0.5]], "relaxed_in": "r²SCAN", "starting_structure": "a calculated one from the Open Quantum Materials Database"}, "values": {"unscreened_plasma_energy_of_free_electrons_eV": 3.15, "least_unscreened_plasma_energy_over_polarisations_eV": 0.5, "polarisation_of_plasmon_and_onset": "across c", "lowest_plasmon_eV": 14.6, "interband_onset_eV": null, "reflectance_percent": {"450 nm": 37, "550 nm": 38, "633 nm": 31, "650 nm": 30}, "permittivity_at_633_nm": {"ε1": 9.6, "ε2": 4.9}, "dip_in_reflectance": {"wavelength_nm": 700, "reflectance_percent": 29}, "interband_ε2": {"0.5 eV": 7.1, "0.75 eV": 5.8, "1 eV": 6.3, "1.25 eV": 6.0, "1.5 eV": 5.6, "2 eV": 5.1, "3 eV": 7.8, "5 eV": 6.9}, "colour_CIELAB": {"L*": 67, "a*": -7, "b*": 0, "C*": 7}, "sunlight_absorbed_by_an_opaque_piece_percent": 63, "daylight_through_a_10_nm_film_percent": 42, "width_of_hyperbolic_range_eV": 0.47, "absorption_of_a_small_sphere_in_water_um2_per_um3": {"400 to 700 nm": 11, "700 to 1350 nm": 7.7}, "mean_interband_ε2_from_800_to_2500_nm": 6.1}, "ground_state": {"method": "r²SCAN", "program": "dft", "energy_above_hull_meV_per_atom": 0, "magnetic_order": "none"}, "notes_on_the_results": {"notes": ["The free electrons' plasma energy is 3.15 eV (3.8 across c and 0.5 along c). The plasmon is given for light polarised across c, where the crystal conducts best. That polarisation's ε₁ first rises through zero at 1.11 eV, but with an ε₂ of 9.0 that is too damped to count as a plasmon. The lowest zero that is sharp, or has little loss, is the plasmon at 14.60 eV.", "Up to 8 eV, the mean ε₂ of the transitions between bands has local peaks of 11 at 2.4 eV, 13 at 3.4 eV and 7.4 at 5.2 eV. For light polarised across c, the ε₂ of the transitions between bands is already over 1 at 0.3 eV, the lowest energy that is looked at, so no onset is given. A clear window, in which it stays under 1 just above the plasmon, is looked for only where the plasmon lies under 5 eV.", "Between 0.5 and 5 eV, a small sphere of it in water absorbs with its most prominent peak at 4.09 eV, where its cross-section for each volume is 49 μm² per μm³ and ε is −0.78 + 5.0i for the polarisation that absorbs most. The sphere's plasmon needs ε₁ near −3.5 and a small ε₂.", "From 0.3 eV, the lowest energy that is looked at, to 0.77 eV the crystal is hyperbolic: ε₁ is negative for one polarisation and positive for another, and in both larger in size than ε₂. The loss matters least at 0.33 eV, where ε is −107 + 48i across c and 7.7 + 1.0i along c. Its upper end is set by the negative ε₁, and just beyond it ε is −11 + 11i across c."]}, "run_times": {"this_property": ["r²SCAN single point with independent-particle optics (8 atoms, 432 k-points, 127 bands, k·p interpolation between the k-points): 1.8 min on 4 vCPUs (AMD EPYC)."]}}